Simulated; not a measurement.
{"formula": "C12H9FOS2", "space_group": "P2_1", "property": "Bader charges", "method": {"name": "r²SCAN+rVV10, with Bader's analysis of the density", "program": "our DFT code", "known_error": "In our tests on over 100 crystals, our DFT code's and VASP's mean charges of an element differed by 0.01 e in the median, and by about 0.3 e at most, in perchlorates, where our DFT code's match a calculation with all the electrons."}, "notes": ["Sites are numbered by element in the order of the structure's list, and are given only where an element's atoms differ by 0.05 e or more.", "A Bader charge is not an oxidation state: in a salt it's usually smaller, and in an alloy it also counts how the atoms share the space.", "Our own script averages the atoms' charges, and gives any maximum of the density on a bond between two like atoms of a non-metal or metalloid to those atoms.", "The remaining notes are on the crystal's structure and ground state.", "In a crystal of molecules, the gap in r²SCAN+rVV10 was typically 35 to 45% narrower than by G₀W₀ in our tests."], "values": {"mean_charges_e": {"C": 0.04, "H": 0.09, "O": -1.19, "S": 0.29, "F": -0.69}, "charges_of_unlike_sites_e": {"C1": -0.26, "C2": -0.42, "C3": 0.01, "C4": 0.0, "C5": 0.97, "C6": 0.0, "C7": -0.04, "C8": 0.45, "C9": -0.03, "C10": -0.16, "C11": -0.02, "C12": -0.01, "H1": 0.13, "H2": 0.09, "H3": 0.07, "H4": 0.08, "H5": 0.06, "H6": 0.1, "H7": 0.14, "H8": 0.07, "H9": 0.07, "S1": 0.27, "S2": 0.32}, "mean_basin_volumes_Å3": {"C": 10.5, "H": 6.3, "O": 16.3, "S": 24.1, "F": 17.0}}, "structure": {"cell": {"a": 5.196, "b": 13.505, "c": 7.649, "beta": 96.72}, "sites": [["C", "2a", 0.1073, 0, 0.2013], ["C", "2a", 0.0865, 0.1123, 0.9427], ["C", "2a", 0.0833, 0.6403, 0.9365], ["C", "2a", 0.0707, 0.573, 0.7913], ["C", "2a", 0.2446, 0.728, 0.9671], ["C", "2a", 0.2445, 0.3683, 0.2391], ["C", "2a", 0.3071, 0.7623, 0.6485], ["C", "2a", 0.3356, 0.3596, 0.4158], ["C", "2a", 0.3929, 0.7687, 0.8284], ["C", "2a", 0.3597, 0.0875, 0.6634], ["C", "2a", 0.3821, 0.3229, 0.1171], ["C", "2a", 0.4426, 0.8075, 0.5241], ["H", "2a", 0.1512, 0.9384, 0.2893], ["H", "2a", 0.0696, 0.41, 0.1988], ["H", "2a", 0.1282, 0.7244, 0.6036], ["H", "2a", 0.1964, 0.5765, 0.6885], ["H", "2a", 0.2948, 0.0105, 0.656], ["H", "2a", 0.3164, 0.3288, 0.9777], ["H", "2a", 0.3787, 0.8017, 0.3844], ["H", "2a", 0.381, 0.1137, 0.5311], ["H", "2a", 0.4546, 0.5941, 0.2545], ["O", "2a", 0.256, 0.7715, 0.1104], ["S", "2a", 0.1167, 0.1664, 0.7415], ["S", "2a", 0.2653, 0.0103, 1.0168], ["F", "2a", 0.2031, 0.4052, 0.5341]], "relaxed_in": "r²SCAN+rVV10", "starting_structure": "a measured one from the Crystallography Open Database"}, "ground_state": {"method": "r²SCAN+rVV10", "program": "our DFT code", "energy_above_hull_meV_per_atom": 222, "magnetic_order": "none"}, "notes_on_the_results": {"notes": ["The remaining notes are on the crystal's structure and ground state.", "Its volume ends 7% smaller than in the measured structure from which it began. The calculation leaves out thermal and zero-point expansion."]}, "run_times": {"this_property": ["Our DFT code, r²SCAN+rVV10 single point with Bader charges (50 atoms, 80 k-points): 33 s on 16 vCPUs (AMD EPYC)."]}}